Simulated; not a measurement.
{"formula": "InTe", "space_group": "R3m", "property": "point defect", "of": {"defect": "Te vacancy", "site": ["Te", "3a", 0, 0, 0.4894]}, "method": {"name": "HSE06 supercell at one k-point, with the atoms held where r²SCAN+rVV10 left them after a search in PBEsol, and corrected for its size", "program": "VASP 6.6.1, with our DFT code for the band gap and the permittivities, and pydefect 0.10.1 for the correction", "known_error": "Seven anion vacancies' levels were 0.5 eV from measured ones on average."}, "notes": ["Charges from +2 to −4 were calculated, in a supercell of 48 atoms whose images lie 12.6 Å apart. There, at one mean-value k-point, away from Γ, VASP relaxed 21 defect structures with PBEsol, and then, with r²SCAN+rVV10, the best at each charge that the defect held. A relaxation stops, often at its first step in the second functional, once it is predicted to gain under 4 meV more in the first or 8 meV in the second, and that gain is counted. One that runs out of steps may have up to 50 meV left. The size correction (after Kumagai and Oba) uses a static permittivity of 8.7 to 11.7 by axis. Of two sites it is on the one that is lowest at a charge of 0, by 0.03 eV in PBEsol. Its other charges were started only there, and on another site its levels may differ.", "Only the nearest neighbours are listed, so longer bonds may be left out.", "The remaining notes are on the crystal's structure and ground state.", "Without spin–orbit coupling, a narrow gap in r²SCAN+rVV10 of a compound of Sb, Te, Hg or Tl can be too wide as well as too narrow."], "caution": "Some of these results are doubtful; see the notes after them.", "values": {"host_band_gap_eV": 1.02, "stable_charges": [0, -1, -2], "transition_levels": [{"charges": "0/-1", "above_valence_band_eV": 0.6, "below_conduction_band_eV": 0.42}, {"charges": "-1/-2", "above_valence_band_eV": 0.75, "below_conduction_band_eV": 0.27}]}, "structure": {"cell": {"a": 4.312, "c": 26.659}, "sites": [["In", "3a", 0, 0, 0], ["In", "3a", 0, 0, 0.1042], ["Te", "3a", 0, 0, 0.2816], ["Te", "3a", 0, 0, 0.4894]], "relaxed_in": "r²SCAN+rVV10", "starting_structure": "a calculated one from the Open Quantum Materials Database"}, "ground_state": {"method": "r²SCAN+rVV10", "program": "our DFT code", "energy_above_hull_meV_per_atom": 0, "magnetic_order": "none"}, "notes_on_the_results": {"notes": ["VASP then ran HSE06 on four of the defect's structures and on the perfect cell, with the atoms held. Those are the states that were stable in r²SCAN or might become so, and the hybrid hasn't tested any other charge. The valence-band top is the perfect cell's highest level, moved by r²SCAN's step from its k-point to the true top, and the gap of 1.0 eV is HSE06's by our DFT code. These values leave out spin–orbit coupling, which narrows the ground state's gap by 0.10 eV.", "As the Fermi level rises through the gap, the defect's charge goes from 0 to −1, then −2. (0/−1) lies 0.60 eV above the valence-band top and 0.42 eV below the conduction-band bottom. (−1/−2) lies 0.75 eV above the valence-band top and 0.27 eV below the conduction-band bottom. No positive state was found to be stable in the gap.", "Counting from the valence-band top, the study from r²SCAN+rVV10's energies, in the same gap, has (0/−2) at 0.57 eV.", "At a charge of 0, its 3 nearest In (at first 2.85 Å away) move by up to 0.2 Å outwards and 0.5 Å inwards. At a charge of −1, with one unpaired electron and 55% of the atoms' spin on four In, its 3 nearest In (at first 2.85 Å away) move by 0.3 to 0.7 Å inwards. At a charge of −2, one In atom nearby moves 1.1 Å towards the site, and then has 3 In at 2.86 to 2.95 Å and 2 Te at 3.08 to 3.23 Å, while one other In atom moves 0.7 Å towards the site.", "That near the conduction-band bottom, and at so high a charge, (−1/−2) may not lie in the gap at all, given the error of the correction for the cell's size.", "The charge −1 is stable by only 0.08 eV, which is within this method's error, so it may not be stable at all."]}, "run_times": {"this_property": ["Our DFT code, r²SCAN single point, 2 runs (4 atoms): 6 s (81 k-points) and 9 s (338 k-points) on 4 vCPUs (AMD EPYC).", "Our DFT code, r²SCAN single point with band energies, 2 runs (4 atoms, 196 k-points): 8 s (bands at 9 k-points) and 13 s (bands at 88 k-points) on 4 vCPUs (AMD EPYC).", "Our DFT code, HSE06 single point with band energies (4 atoms, 100 k-points, bands at 2 k-points): 32 s on 16 vCPUs (AMD EPYC).", "Our DFT code, r²SCAN single point with band energies (4 atoms, 196 k-points, bands at 4 k-points): 9 s on 4 vCPUs (Intel Xeon).", "Our DFT code, r²SCAN DFPT Γ-point phonons, permittivity and Born charges with their ground state (4 atoms, 338 k-points, further k-points of its own for the field's response): 52 s on 16 vCPUs (AMD EPYC).", "pydefect, finite-size charge corrections, 24 runs: 2 to 3 s each on 4 vCPUs, summing to 53 s.", "Its runs, timed or not, include those on the perfect crystal, and the semilocal search for the defect's structures."]}}